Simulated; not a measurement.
{"formula": "Na3Mg2H7", "space_group": "I4/mmm", "property": "spin–orbit splittings at the band edges", "method": {"name": "r²SCAN with spin–orbit coupling", "program": "dft", "known_error": "In our tests on 11 semiconductors with no atom heavier than tellurium, r²SCAN's split-off energies were typically 5% under the measured ones (in Carrier and Wei, arXiv:cond-mat/0403409), while its gaps are usually too narrow, and its spin splittings have had only one test against measurement (Sakano et al., arXiv:1205.3005)."}, "notes": ["The bands, and so the gap, were made self-consistent with spin–orbit coupling, with no atom moved.", "The crystal has an inversion, which with time reversal keeps every level twofold, so no band's spins are split.", "Coordinates of k are in the reciprocal axes of the conventional cell.", "The remaining notes are on the crystal's structure and ground state.", "The gap in r²SCAN is typically 20 to 30% too narrow, by our tests."], "structure": {"cell": {"a": 3.801, "c": 19.632}, "sites": [["Na", "2a", 0, 0, 0], ["Na", "4e", 0, 0, 0.1874], ["Mg", "4e", 0, 0, 0.4013], ["H", "2b", 0, 0, 0.5], ["H", "4e", 0, 0, 0.3016], ["H", "8g", 0, 0.5, 0.0972]], "relaxed_in": "r²SCAN", "starting_structure": "a calculated one, made by putting other elements into a structure from the Materials Project or the Crystallography Open Database and relaxing it with the learned potential PET-OMat"}, "values": {"r²SCAN_gap_without_the_coupling_eV": 3.8, "r²SCAN_gap_with_the_coupling_eV": 3.8, "valence_top_at": "zone-boundary point k = (0, 0, 1)", "conduction_bottom_at": "zone-boundary point k = (0.5, 0.5, 0.5)", "valence_spin_splitting_meV": 0, "valence_spin_splitting_coefficient_α_eV_Å": 0, "conduction_spin_splitting_meV": 0, "conduction_spin_splitting_coefficient_α_eV_Å": 0}, "ground_state": {"method": "r²SCAN", "program": "dft", "energy_above_hull_meV_per_atom": 16, "magnetic_order": "none"}, "notes_on_the_results": {"notes": ["Without the coupling, the valence edge at the zone-boundary point k = (0, 0, 1) has three levels within 182 meV. With it, the second pair of levels there lies 81 meV lower than the first, and the third 182 meV lower. The closest fit to one threefold level has a split-off energy of under 1 meV. That doesn't count as a value, since unrelated levels can fit so small an energy by chance.", "Without the coupling, the conduction edge isn't a threefold level that lies clear of the other bands, so it gets no split-off energy."]}, "run_times": {"this_property": ["r²SCAN+SOC single point with band energies (12 atoms, 72 k-points, with a search for the band edges over many further k-points): 7 s on 16 vCPUs (Intel Xeon)."]}}